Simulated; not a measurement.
{"formula": "As2O3", "space_group": "P2_1/c", "property": "surface energy and band edges", "of": {"face": "(0 0 1)", "termination": "AsO, with AsO at 0.54 Å and O at 0.75 Å beneath it as cut"}, "method": {"name": "r²SCAN+rVV10 on a slab, with HSE06 for the band edges that are marked so", "program": "dft", "known_error": "In our tests on ten faces, ionisation energies were on average 0.4 eV off in HSE06 and 0.8 in r²SCAN, and up to 1.1 and 1.7 too low (MgO), and seven faces' affinities 0.3 and 0.4 eV off on average, and up to 0.9 and 1.2; the surface energy is untested."}, "notes": ["Layers, chains or molecules can stay where the learned potential left them, with forces under the limit, so the outer atoms' moves are unsure.", "The cut breaks no bond between nearest neighbours.", "The slab is bare and stoichiometric. A learned potential (PET-OMat) chose its cut and starting positions, from which r²SCAN+rVV10 relaxed it, with its middle held. A reconstruction may have been missed.", "The remaining notes are on the crystal's structure and ground state.", "A real form can lie above another if it is made at high pressure or temperature. DFT can also misrank two forms, as r²SCAN puts rutile above anatase, and hcp Co above bcc.", "The gap in r²SCAN+rVV10 is typically 20 to 30% too narrow, by our tests."], "caution": "The crystal's structure or ground state is in some doubt; see the notes after the results.", "structure": {"cell": {"a": 8.027, "b": 4.553, "c": 10.67, "beta": 124.91}, "sites": [["As", "4e", 0.0542, 0.2282, 0.3755], ["As", "4e", 0.4208, 0.673, 0.3057], ["O", "4e", 0.0958, 0.611, 0.8145], ["O", "4e", 0.1675, 0.6377, 0.1314], ["O", "4e", 0.4606, 0.0525, 0.2865]], "relaxed_in": "r²SCAN+rVV10", "starting_structure": "a measured one from the Crystallography Open Database", "slab": {"atoms": 60, "thickness_A": 26.2, "surface_cell": {"a": 4.55, "b": 8.03, "gamma": 90.0}}}, "values": {"surface_energy_J_per_m2": 0.16, "cleavage_energy_meV_per_A2": 19.6, "ionisation_energy_eV": 6.09, "electron_affinity_eV": 2.45, "ionisation_energy_hse06_eV": 6.52, "electron_affinity_hse06_eV": 2.06, "gap_at_face_eV": 3.63, "tensile_surface_stress_averaged_over_directions_N_per_m": -0.1, "outer_atoms_move_out_from_slab_middle_A": {"O": 0.0, "As": 0.0}}, "ground_state": {"method": "r²SCAN+rVV10", "program": "dft", "energy_above_hull_meV_per_atom": 7, "magnetic_order": "none"}, "notes_on_the_results": {"notes": ["The remaining notes are on the crystal's structure and ground state.", "The crystal lies 7 meV per atom above another structure of this formula, a measured one (COD 9009693) in space group P2_1/c too but with its atoms arranged differently."]}, "run_times": {"this_property": ["The learned potential PET-OMat, first guess at the structure, which DFT may not use (20 atoms): 13 s on 4 vCPUs (AMD EPYC).", "The learned potential PET-OMat, screening and relaxations of candidate slabs, 3 runs: from 2.8 min (at most 128 atoms, 1 face) to 13 min (at most 128 atoms, 14 faces) on 16 vCPUs (AMD EPYC), summing to 23 min.", "r²SCAN+rVV10 relaxation in a fixed cell, 4 runs (8 k-points, cell with vacuum): from 23 s (40 atoms, 7 steps) to 1.9 min (80 atoms, 10 steps) on 16 vCPUs (AMD EPYC), summing to 3.6 min.", "r²SCAN+rVV10 single point, 5 runs (cell with vacuum): from 9 s (40 atoms, 6 k-points) to 40 s (80 atoms, 10 k-points) on 16 vCPUs (AMD EPYC), summing to 1.9 min.", "r²SCAN+rVV10 single point, 2 runs (20 atoms): 12 s (45 k-points) and 14 s (50 k-points) on 4 vCPUs (AMD EPYC).", "r²SCAN+rVV10 single point with band energies, 2 runs (cell with vacuum): 57 s (60 atoms, 15 k-points, bands at 29 k-points) and 71 s (80 atoms, 10 k-points, bands at 22 k-points) on 16 vCPUs (AMD EPYC).", "r²SCAN+rVV10 single point with band energies, 2 runs (20 atoms, bands at 1 k-point): 9 s (16 k-points) and 10 s (30 k-points) on 4 vCPUs (AMD EPYC).", "HSE06 single point with band energies (20 atoms, 16 k-points, bands at 1 k-point): 35 s on 16 vCPUs (Intel Xeon).", "HSE06 single point (40 atoms, 6 k-points, cell with vacuum): 40 s on 16 vCPUs (AMD EPYC).", "Together these used 8.6 vCPU-hours.", "These runs were for 2 cuts of its faces together."]}}